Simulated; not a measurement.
{"formula": "HfZrIn", "space_group": "I4mm", "property": "electric field gradients and quadrupole couplings", "method": {"name": "r²SCAN", "program": "dft", "known_error": "In our tests on 74 crystals, 83 quadrupole couplings of various elements lay typically 10% from the measured ones, and within 25% four times in five, though small ones can be far off."}, "notes": ["The gradients are for atoms at rest. Vzz is the tensor's principal value of largest size. A coupling is the size of eQVzz/h, for the isotope's tabulated quadrupole moment Q (Stone, IAEA, INDC(NDS)-0833, 2021).", "Spin–orbit coupling is left out, which can move the gradients at and beside Hf and In. In our tests it moved some heavy elements' by next to nothing, and Bi's in Bi₂Se₃ by over half."], "caution": "Some of these results are doubtful; see the notes after them.", "structure": {"cell": {"a": 3.51, "c": 10.898}, "sites": [["Hf", "2a", 0, 0, 0], ["Zr", "2a", 0, 0, 0.331], ["In", "2a", 0, 0, 0.6631]], "relaxed_in": "r²SCAN", "starting_structure": "a calculated one from the Alexandria database"}, "values": {"sites": {"Hf": {"Vzz_1e21_V_per_m2": 8.89, "asymmetry": 0.0, "isotope": "177Hf", "quadrupole_coupling_size_MHz": 724, "highest_NQR_line_MHz": 155}, "Zr": {"Vzz_1e21_V_per_m2": 3.32, "asymmetry": 0.0, "isotope": "91Zr", "quadrupole_coupling_size_MHz": 14.1, "highest_NQR_line_MHz": 4.24}, "In": {"Vzz_1e21_V_per_m2": -2.83, "asymmetry": 0.0, "Vzz_axis": "along c", "isotope": "115In", "quadrupole_coupling_size_MHz": 52.8, "highest_NQR_line_MHz": 8.8}}}, "ground_state": {"method": "r²SCAN", "program": "dft", "energy_above_hull_meV_per_atom": 41, "magnetic_order": "none"}, "notes_on_the_results": {"notes": ["By Löwdin's projections, In's p orbital along the axis of Vzz holds 0.91 electrons, and the two across it 0.83 each on average. These counts move charge from anions to cations, so they compare only between sites with like neighbours, and to about 0.03 electron. In our tests an imbalance of under 0.2 electron followed the gradient poorly.", "At Hf and Zr, a coarser mesh of k-points may change the gradient by up to a quarter, or by 0.04 × 10²¹ V/m² where it is small."]}, "run_times": {"this_property": ["r²SCAN single point with electric field gradients (3 atoms, 15,552 k-points): 19 s on 16 vCPUs (AMD EPYC).", "r²SCAN single point with electric field gradients (3 atoms, 6,561 k-points): 31 s on 4 vCPUs (AMD EPYC).", "r²SCAN single point (3 atoms, 3,200 k-points): 27 s on 4 vCPUs (AMD EPYC).", "Together these used 8.9 vCPU-minutes."]}}